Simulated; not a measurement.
{"material": "ScPt on SiGe(001)", "family": "metallic compounds on silicon and germanium", "design": {"semiconductor": "SiGe", "face": "(001)", "contact": "ScPt"}, "name": "ScPt on SiGe(001)", "semiconductor": "SiGe", "semiconductor_face": "(001)", "contact": "ScPt", "contact_structure": "relaxed from COD 1523662", "contact_space_group": "Pm-3m", "spin": "none, so any magnetic order is left out", "terminating_element": null, "segregated_element": null, "method": "Periodic cells of alternating semiconductor and contact, each with two interfaces and its own orientation of the contact, which takes the strain. The learned potential PET-MAD chose each cell's endings and arrangement. Our DFT code then relaxed all but the semiconductor's middle in r²SCAN (PAW, 480 eV). A barrier joins r²SCAN's Fermi level to the bulk's HSE06 band edges through the electrostatic potential in that middle, with spin–orbit coupling in the valence edge. It and the interface energy are means of the cell's two interfaces. The interface energy is against the bulk semiconductor and the strained contact, whose strain energy is the learned potential's, at the chemical potentials given, which are in the middle of any range that is left free, and against the pure element for any added atoms. That with no reservoir has each cell at the potentials that favour it least, of those that the two crystals allow. A relaxation has settled once its forces are under 0.12 eV/Å and the next step promises under 0.03 eV, or once they are under 0.35 eV/Å and two steps have gained under 0.03 eV.", "check_against_measurements": {"summary": "This method failed its comparison with measurements on such contacts. Against published barriers of 12 compound contacts on Si and Ge, half of them sputtered nitrides and most with one reading, it was 0.30 eV off (root mean square). The difference between two contacts was 0.36 eV off, which is worse than the 0.26 eV of predicting none, and had the right sign in only 7 of 18 pairs that differ by 0.2 eV or more. Three of the nitrides, including the worst miss, had an amorphous layer at the interface, which the calculation lacks, but it fails without them too. SiGe and interface energies are unchecked. So these values are this method's, and aren't known to be a real contact's.", "properties": {}}, "notes": ["every interface is clean and at 0 K; the search lets the outer 3 to 4 Å of each crystal mix, which for a reactive metal can take up most or all of the contact, as that may be only 11 Å thick", "the search is short and can miss the lowest arrangement, and the barriers have no image lowering or band bending", "the k-mesh is shifted to leave out the zone's centre, so states at a band's very edge aren't sampled; a negative barrier means that the Fermi level lies in the band, and its size is rough", "VASP supplied the band edges' small steps from the k-mesh to the true extrema, and the spin–orbit shift", "SiGe is an ordered crystal, which stands for the alloy with equal parts"], "caution": "Some of these results are doubtful; see the notes after them.", "electron_barrier_eV": 0.38, "hole_barrier_eV": 0.66, "hse06_band_gap_eV": 1.03, "interface_energy_J_per_m2": 0.5, "interface_energy_with_no_reservoir_J_per_m2": 0.74, "values_are": "means over the cells", "cells_without_a_result": 0, "barrier_standard_error_eV": 0.1, "barrier_standard_error_is": "from these cells' scatter", "chemical_potentials_against_the_elements_eV": {"Si": 0.01, "Ge": 0.01, "Sc": -1.32, "Pt": -1.32}, "cells": [{"contact_face": "(110)", "contact_strains_percent": [5.0, -4.1], "area_angstrom2": 76.9, "formula": "Ge46Pt30Sc31Si47", "electron_barrier_eV": 0.4, "hole_barrier_eV": 0.63, "interface_energy_J_per_m2": 0.31, "rough_electron_barriers_at_the_semiconductors_upper_and_lower_faces_from_the_field_in_its_middle_eV": [0.51, 0.29], "k_mesh": [6, 2, 1], "largest_force_eV_per_angstrom": 0.055, "relaxation_settled": true, "thickest_mixed_layer_angstrom": 3.5, "contact_atoms": 61, "contact_atoms_over_3.6_angstrom_from_the_semiconductors": 30, "structure_from_the_learned_potential": {"lattice_angstrom": [[3.921, 3.921, 0.0], [-11.762, 7.841, 0.0], [1.574, 0.736, 39.597]], "species": ["Sc", "Pt", "Sc", "Sc", "Sc", "Sc", "Pt", "Pt", "Pt", "Pt", "Si", "Pt", "Pt", "Pt", "Pt", "Sc", "Pt", "Sc", "Sc", "Sc", "Si", "Si", "Sc", "Ge", "Ge", "Sc", "Ge", "Ge", "Ge", "Si", "Si", "Si", "Si", "Si", "Ge", "Ge", "Ge", "Ge", "Ge", "Si", "Si", "Si", "Si", "Si", "Ge", "Ge", "Ge", "Ge", "Ge", "Si", "Si", "Si", "Si", "Si", "Ge", "Ge", "Ge", "Ge", "Ge", "Si", "Si", "Si", "Si", "Si", "Ge", "Ge", "Ge", "Ge", "Ge", "Si", "Si", "Si", "Si", "Si", "Ge", "Ge", "Ge", "Ge", "Ge", "Si", "Si", "Si", "Si", "Si", "Ge", "Ge", "Ge", "Ge", "Ge", "Si", "Si", "Si", "Si", "Si", "Ge", "Ge", "Ge", "Ge", "Ge", "Si", "Si", "Si", "Si", "Si", "Ge", "Ge", "Ge", "Ge", "Ge", "Sc", "Ge", "Si", "Si", "Pt", "Sc", "Sc", "Sc", "Sc", "Pt", "Pt", "Si", "Pt", "Pt", "Si", "Pt", "Pt", "Sc", "Pt", "Pt", "Sc", "Sc", "Pt", "Sc", "Sc", "Pt", "Pt", "Pt", "Pt", "Pt", "Sc", "Sc", "Sc", "Sc", "Sc", "Pt", "Pt", "Pt", "Pt", "Pt", "Sc", "Sc", "Sc", "Sc", "Sc"], "cartesian_positions_angstrom": [[-6.588, 5.492, -15.968], [-1.145, 6.547, -15.654], [-8.806, 10.733, -15.508], [-0.032, 3.803, -15.49], [-3.126, 4.582, -15.408], [-5.795, 9.981, -15.482], [-2.026, 1.81, -15.356], [-10.766, 8.646, -15.301], [-4.833, 7.458, -15.442], [-7.75, 7.959, -15.189], [-2.915, 7.288, -14.011], [-5.147, 5.084, -13.672], [1.376, 2.733, -13.366], [-1.512, 3.572, -13.217], [-7.441, 10.156, -13.181], [-0.163, 6.256, -13.148], [-7.874, 5.61, -13.21], [-0.814, 0.916, -12.891], [-9.29, 8.051, -12.846], [-5.946, 7.677, -12.83], [-3.079, 5.362, -12.581], [0.387, 3.894, -11.611], [-6.065, 4.168, -11.274], [-7.76, 9.456, -10.708], [-7.926, 6.361, -10.728], [-2.062, 3.938, -10.542], [0.062, 1.769, -10.412], [-3.917, 6.225, -10.368], [-0.099, 5.995, -10.308], [-5.872, 9.819, -9.224], [-9.685, 9.713, -9.139], [-5.997, 5.992, -9.146], [-1.943, 1.86, -8.931], [-2.045, 5.955, -8.816], [-9.791, 7.796, -7.704], [-5.879, 7.922, -7.708], [2.008, 3.784, -7.639], [-5.918, 4.07, -7.596], [-1.966, 3.876, -7.525], [0.043, -0.007, -6.257], [-3.969, 7.853, -6.245], [-7.842, 7.837, -6.285], [0.044, 3.909, -6.237], [-3.953, 3.935, -6.217], [0.0, 1.96, -4.852], [-7.841, 5.881, -4.852], [-7.841, 9.802, -4.852], [0.0, 5.881, -4.852], [-3.921, 5.881, -4.852], [-5.881, 9.802, -3.465], [-1.96, 5.881, -3.465], [-5.881, 5.881, -3.465], [1.96, 1.96, -3.465], [-1.96, 1.96, -3.465], [-9.802, 7.841, -2.079], [-5.881, 3.921, -2.079], [-5.881, 7.841, -2.079], [1.96, 3.921, -2.079], [-1.96, 3.921, -2.079], [-3.921, 7.841, -0.693], [0.0, 3.921, -0.693], [-3.921, 3.921, -0.693], [-7.841, 7.841, -0.693], [0.0, 0.0, -0.693], [-7.841, 5.881, 0.693], [0.0, 5.881, 0.693], [-3.921, 5.881, 0.693], [-7.841, 9.802, 0.693], [0.0, 1.96, 0.693], [-1.96, 5.881, 2.079], [1.96, 1.96, 2.079], [-1.96, 1.96, 2.079], [-5.881, 5.881, 2.079], [-5.881, 9.802, 2.079], [-5.881, 3.921, 3.465], [1.96, 3.921, 3.465], [-1.96, 3.921, 3.465], [-5.881, 7.841, 3.465], [-9.802, 7.841, 3.465], [0.0, 3.921, 4.852], [-7.841, 7.841, 4.852], [0.0, 0.0, 4.852], [-3.921, 3.921, 4.852], [-3.921, 7.841, 4.852], [0.003, 5.881, 6.259], [-7.872, 9.809, 6.236], [-0.042, 1.964, 6.252], [-3.861, 5.868, 6.248], [-7.833, 5.878, 6.218], [-5.847, 5.806, 7.57], [-5.888, 9.83, 7.577], [1.912, 2.0, 7.629], [-1.99, 1.969, 7.692], [-1.916, 5.855, 7.706], [-5.827, 7.799, 8.836], [-9.862, 7.873, 8.972], [-5.834, 3.917, 9.079], [1.89, 3.929, 9.089], [-1.937, 3.899, 9.145], [-7.78, 7.851, 10.149], [-3.965, 7.796, 10.321], [-0.057, 0.083, 10.419], [-3.892, 3.967, 10.576], [-0.004, 3.951, 10.642], [-7.905, 5.922, 11.495], [-7.736, 9.753, 11.559], [-3.769, 6.076, 11.992], [-0.074, 1.855, 12.11], [-0.026, 6.013, 12.155], [-1.928, 3.947, 12.768], [-6.015, 5.357, 12.892], [-9.609, 9.2, 12.884], [-5.825, 9.958, 12.99], [-2.005, 6.836, 13.726], [-7.746, 7.533, 14.434], [1.312, 4.676, 14.363], [-4.465, 6.329, 14.966], [-11.117, 7.792, 14.731], [-0.595, 2.571, 14.884], [-3.428, 3.378, 15.04], [-6.988, 4.861, 15.127], [-5.507, 9.014, 15.117], [-9.301, 10.023, 15.042], [-1.835, 5.11, 15.414], [-6.515, 6.624, 16.892], [0.092, 4.848, 16.806], [-5.371, 3.583, 17.041], [2.97, 4.221, 16.984], [-9.426, 7.446, 16.93], [-7.487, 9.441, 17.069], [-2.042, 2.933, 17.242], [-3.459, 5.519, 17.41], [1.034, 2.247, 17.214], [-4.461, 8.434, 17.667], [-6.123, 9.46, 19.565], [-2.812, 7.462, 19.586], [-9.117, 9.887, 19.569], [-0.393, 2.631, 19.575], [-3.715, 3.323, 19.546], [-7.923, 7.305, 19.304], [-5.106, 5.84, 19.639], [-11.09, 7.93, 19.369], [1.486, 4.635, 19.423], [-1.597, 5.155, 19.419], [-6.64, 7.035, 21.636], [-3.15, 5.389, 21.73], [-9.569, 7.598, 21.736], [3.09, 4.358, 21.723], [-0.006, 5.106, 21.796], [-4.356, 8.675, 21.513], [-5.321, 3.595, 21.914], [-7.541, 9.481, 21.93], [1.169, 2.332, 21.935], [-1.908, 3.006, 21.8]]}, "structure_relaxed_in_r2scan": {"lattice_angstrom": [[3.921, 3.921, 0.0], [-11.762, 7.841, 0.0], [1.615, 0.844, 39.585]], "species": ["Sc", "Pt", "Sc", "Sc", "Sc", "Sc", "Pt", "Pt", "Pt", "Pt", "Si", "Pt", "Pt", "Pt", "Pt", "Sc", "Pt", "Sc", "Sc", "Sc", "Si", "Si", "Sc", "Ge", "Ge", "Sc", "Ge", "Ge", "Ge", "Si", "Si", "Si", "Si", "Si", "Ge", "Ge", "Ge", "Ge", "Ge", "Si", "Si", "Si", "Si", "Si", "Ge", "Ge", "Ge", "Ge", "Ge", "Si", "Si", "Si", "Si", "Si", "Ge", "Ge", "Ge", "Ge", "Ge", "Si", "Si", "Si", "Si", "Si", "Ge", "Ge", "Ge", "Ge", "Ge", "Si", "Si", "Si", "Si", "Si", "Ge", "Ge", "Ge", "Ge", "Ge", "Si", "Si", "Si", "Si", "Si", "Ge", "Ge", "Ge", "Ge", "Ge", "Si", "Si", "Si", "Si", "Si", "Ge", "Ge", "Ge", "Ge", "Ge", "Si", "Si", "Si", "Si", "Si", "Ge", "Ge", "Ge", "Ge", "Ge", "Sc", "Ge", "Si", "Si", "Pt", "Sc", "Sc", "Sc", "Sc", "Pt", "Pt", "Si", "Pt", "Pt", "Si", "Pt", "Pt", "Sc", "Pt", "Pt", "Sc", "Sc", "Pt", "Sc", "Sc", "Pt", "Pt", "Pt", "Pt", "Pt", "Sc", "Sc", "Sc", "Sc", "Sc", "Pt", "Pt", "Pt", "Pt", "Pt", "Sc", "Sc", "Sc", "Sc", "Sc"], "cartesian_positions_angstrom": [[-6.526, 5.511, -15.933], [-1.159, 6.286, -15.561], [-8.818, 10.622, -15.488], [-0.027, 3.669, -15.466], [-3.204, 4.442, -15.396], [-5.8, 9.976, -15.465], [-2.056, 1.753, -15.394], [-10.806, 8.589, -15.289], [-4.773, 7.52, -15.438], [-7.745, 7.935, -15.182], [-2.857, 7.333, -14.009], [-5.096, 5.131, -13.567], [1.334, 2.642, -13.309], [-1.541, 3.561, -13.211], [-7.487, 10.123, -13.139], [-0.175, 6.242, -13.102], [-7.815, 5.626, -13.169], [-0.873, 0.871, -12.928], [-9.321, 7.971, -12.847], [-5.929, 7.724, -12.866], [-2.982, 5.454, -12.575], [0.386, 3.912, -11.601], [-6.015, 4.061, -11.218], [-7.773, 9.439, -10.689], [-7.9, 6.366, -10.698], [-2.072, 3.975, -10.554], [0.05, 1.769, -10.453], [-3.951, 6.147, -10.369], [-0.077, 5.99, -10.316], [-5.871, 9.819, -9.205], [-9.711, 9.724, -9.14], [-6.013, 6.01, -9.112], [-1.94, 1.882, -8.924], [-2.041, 5.968, -8.795], [-9.795, 7.808, -7.696], [-5.877, 7.929, -7.684], [2.008, 3.799, -7.641], [-5.919, 4.076, -7.589], [-1.958, 3.892, -7.521], [0.038, -0.004, -6.252], [-3.96, 7.851, -6.232], [-7.845, 7.839, -6.275], [0.048, 3.91, -6.232], [-3.943, 3.938, -6.217], [0.0, 1.96, -4.852], [-7.841, 5.881, -4.852], [-7.841, 9.802, -4.852], [0.0, 5.881, -4.852], [-3.921, 5.881, -4.852], [-5.881, 9.802, -3.465], [-1.96, 5.881, -3.465], [-5.881, 5.881, -3.465], [1.96, 1.96, -3.465], [-1.96, 1.96, -3.465], [-9.802, 7.841, -2.079], [-5.881, 3.921, -2.079], [-5.881, 7.841, -2.079], [1.96, 3.921, -2.079], [-1.96, 3.921, -2.079], [-3.921, 7.841, -0.693], [0.0, 3.921, -0.693], [-3.921, 3.921, -0.693], [-7.841, 7.841, -0.693], [0.0, 0.0, -0.693], [-7.841, 5.881, 0.693], [0.0, 5.881, 0.693], [-3.921, 5.881, 0.693], [-7.841, 9.802, 0.693], [0.0, 1.96, 0.693], [-1.96, 5.881, 2.079], [1.96, 1.96, 2.079], [-1.96, 1.96, 2.079], [-5.881, 5.881, 2.079], [-5.881, 9.802, 2.079], [-5.881, 3.921, 3.465], [1.96, 3.921, 3.465], [-1.96, 3.921, 3.465], [-5.881, 7.841, 3.465], [-9.802, 7.841, 3.465], [0.0, 3.921, 4.852], [-7.841, 7.841, 4.852], [0.0, 0.0, 4.852], [-3.921, 3.921, 4.852], [-3.921, 7.841, 4.852], [-0.005, 5.882, 6.252], [-7.864, 9.808, 6.232], [-0.035, 1.961, 6.243], [-3.874, 5.871, 6.244], [-7.836, 5.878, 6.218], [-5.856, 5.817, 7.572], [-5.885, 9.822, 7.58], [1.922, 1.986, 7.614], [-1.988, 1.965, 7.665], [-1.93, 5.868, 7.692], [-5.844, 7.803, 8.85], [-9.857, 7.868, 8.974], [-5.849, 3.928, 9.078], [1.899, 3.919, 9.054], [-1.958, 3.9, 9.101], [-7.79, 7.846, 10.177], [-3.978, 7.815, 10.328], [-0.058, 0.082, 10.395], [-3.896, 3.944, 10.548], [-0.016, 3.93, 10.558], [-7.926, 5.929, 11.548], [-7.74, 9.766, 11.565], [-3.788, 6.061, 11.967], [-0.12, 1.874, 12.054], [0.026, 5.933, 12.059], [-1.97, 3.95, 12.826], [-6.002, 5.28, 12.881], [-9.647, 9.378, 12.89], [-5.858, 9.912, 13.034], [-1.973, 6.752, 13.648], [-7.778, 7.525, 14.38], [1.284, 4.803, 14.432], [-4.438, 6.318, 14.966], [-11.103, 7.897, 14.708], [-0.61, 2.658, 14.948], [-3.524, 3.469, 15.079], [-6.968, 4.847, 15.104], [-5.508, 8.906, 15.105], [-9.26, 10.219, 15.006], [-1.78, 5.116, 15.413], [-6.541, 6.612, 16.855], [0.029, 4.889, 16.986], [-5.38, 3.668, 17.11], [2.985, 4.296, 17.056], [-9.4, 7.41, 16.869], [-7.481, 9.437, 17.026], [-2.061, 2.952, 17.259], [-3.387, 5.528, 17.431], [1.085, 2.273, 17.174], [-4.482, 8.406, 17.672], [-6.125, 9.444, 19.538], [-2.783, 7.493, 19.615], [-9.105, 9.891, 19.544], [-0.399, 2.634, 19.502], [-3.677, 3.31, 19.549], [-7.901, 7.282, 19.286], [-5.056, 5.855, 19.695], [-11.047, 7.929, 19.34], [1.508, 4.615, 19.474], [-1.593, 5.174, 19.484], [-6.619, 7.05, 21.677], [-3.126, 5.352, 21.802], [-9.563, 7.588, 21.741], [3.124, 4.341, 21.74], [-0.012, 5.012, 21.827], [-4.352, 8.726, 21.504], [-5.306, 3.614, 21.971], [-7.537, 9.488, 21.895], [1.175, 2.312, 21.893], [-1.93, 2.961, 21.799]]}}, {"contact_face": "(110)", "contact_strains_percent": [3.4, -2.5], "area_angstrom2": 92.2, "formula": "Ge54Pt36Sc37Si53", "electron_barrier_eV": 0.45, "hole_barrier_eV": 0.58, "interface_energy_J_per_m2": 0.43, "k_mesh": [6, 2, 1], "largest_force_eV_per_angstrom": 0.088, "relaxation_settled": true, "thickest_mixed_layer_angstrom": 2.8, "contact_atoms": 73, "contact_atoms_over_3.6_angstrom_from_the_semiconductors": 41, "structure_from_the_learned_potential": {"lattice_angstrom": [[3.921, 3.921, 0.0], [-11.762, 11.762, 0.0], [-0.345, 0.293, 38.705]], "species": ["Sc", "Sc", "Sc", "Pt", "Pt", "Sc", "Sc", "Pt", "Sc", "Pt", "Pt", "Pt", "Si", "Si", "Pt", "Sc", "Pt", "Sc", "Si", "Pt", "Pt", "Sc", "Pt", "Sc", "Pt", "Si", "Si", "Sc", "Sc", "Ge", "Ge", "Ge", "Ge", "Ge", "Ge", "Si", "Si", "Si", "Si", "Si", "Si", "Ge", "Ge", "Ge", "Ge", "Ge", "Ge", "Si", "Si", "Si", "Si", "Si", "Si", "Ge", "Ge", "Ge", "Ge", "Ge", "Ge", "Si", "Si", "Si", "Si", "Si", "Si", "Ge", "Ge", "Ge", "Ge", "Ge", "Ge", "Si", "Si", "Si", "Si", "Si", "Si", "Ge", "Ge", "Ge", "Ge", "Ge", "Ge", "Si", "Si", "Si", "Si", "Si", "Si", "Ge", "Ge", "Ge", "Ge", "Ge", "Ge", "Si", "Si", "Si", "Si", "Si", "Si", "Ge", "Ge", "Ge", "Ge", "Ge", "Ge", "Si", "Si", "Si", "Si", "Si", "Si", "Ge", "Ge", "Ge", "Ge", "Ge", "Ge", "Si", "Si", "Si", "Si", "Si", "Si", "Ge", "Ge", "Ge", "Ge", "Ge", "Ge", "Sc", "Sc", "Sc", "Pt", "Sc", "Pt", "Sc", "Sc", "Sc", "Pt", "Pt", "Pt", "Pt", "Pt", "Pt", "Pt", "Sc", "Pt", "Pt", "Sc", "Pt", "Sc", "Sc", "Sc", "Sc", "Sc", "Pt", "Sc", "Pt", "Sc", "Pt", "Sc", "Pt", "Sc", "Pt", "Sc", "Pt", "Sc", "Pt", "Sc", "Pt", "Sc", "Pt", "Sc", "Pt", "Sc", "Pt", "Sc", "Pt"], "cartesian_positions_angstrom": [[-5.788, 9.508, -15.786], [-0.006, 3.805, -15.638], [-8.662, 10.648, -15.7], [-6.906, 12.849, -15.686], [1.826, 5.879, -15.556], [-3.457, 4.438, -15.595], [-2.65, 9.134, -15.5], [-4.388, 7.019, -15.841], [-8.027, 15.231, -15.284], [-1.478, 6.365, -15.604], [-9.96, 13.239, -15.581], [-4.191, 11.75, -14.976], [-5.998, 7.496, -13.935], [-6.344, 11.455, -13.866], [1.575, 3.602, -13.531], [0.056, 6.045, -13.378], [-1.953, 4.182, -13.352], [-0.505, 1.775, -13.243], [-6.119, 13.841, -13.384], [-4.778, 9.464, -13.13], [-1.945, 9.243, -12.864], [-3.315, 6.836, -13.136], [-7.685, 9.822, -12.866], [-8.974, 12.707, -12.971], [-7.489, 15.26, -12.11], [-3.911, 4.299, -11.877], [0.015, 3.907, -11.702], [-5.708, 11.934, -11.293], [-6.028, 7.947, -11.137], [-3.924, 9.832, -10.642], [0.048, 1.669, -10.492], [-7.856, 10.203, -10.41], [0.02, 6.019, -10.429], [-3.882, 6.154, -10.376], [-7.919, 13.489, -10.359], [-2.001, 9.756, -9.099], [-1.913, 1.948, -9.084], [-5.835, 9.848, -9.036], [-5.919, 13.754, -9.014], [-1.929, 5.92, -9.02], [1.915, 1.921, -8.994], [-5.898, 7.821, -7.678], [-1.928, 3.914, -7.672], [1.927, 3.926, -7.658], [-5.836, 11.788, -7.599], [-1.942, 7.848, -7.617], [-9.844, 11.765, -7.58], [-7.81, 7.847, -6.228], [-7.844, 11.757, -6.248], [0.033, 7.852, -6.254], [-3.929, 7.846, -6.265], [-0.048, -0.005, -6.234], [-0.006, 3.922, -6.242], [-7.841, 9.802, -4.852], [-7.841, 13.722, -4.852], [-3.921, 5.881, -4.852], [-3.921, 9.802, -4.852], [0.0, 1.96, -4.852], [0.0, 5.881, -4.852], [-5.881, 5.881, -3.465], [-5.881, 9.802, -3.465], [1.96, 5.881, -3.465], [-1.96, 5.881, -3.465], [-9.802, 9.802, -3.465], [1.96, 1.96, -3.465], [-5.881, 7.841, -2.079], [-5.881, 11.762, -2.079], [-1.96, 3.921, -2.079], [-1.96, 7.841, -2.079], [-9.802, 11.762, -2.079], [1.96, 3.921, -2.079], [0.0, 7.841, -0.693], [-3.921, 7.841, -0.693], [0.0, 0.0, -0.693], [0.0, 3.921, -0.693], [-3.921, 11.762, -0.693], [-7.841, 11.762, -0.693], [-3.921, 5.881, 0.693], [-3.921, 9.802, 0.693], [0.0, 1.96, 0.693], [0.0, 5.881, 0.693], [-7.841, 9.802, 0.693], [-7.841, 13.722, 0.693], [1.96, 5.881, 2.079], [-1.96, 5.881, 2.079], [-9.802, 9.802, 2.079], [1.96, 1.96, 2.079], [-5.881, 5.881, 2.079], [-5.881, 9.802, 2.079], [-1.96, 3.921, 3.465], [-1.96, 7.841, 3.465], [-9.802, 11.762, 3.465], [1.96, 3.921, 3.465], [-5.881, 7.841, 3.465], [-5.881, 11.762, 3.465], [0.0, 0.0, 4.852], [0.0, 3.921, 4.852], [-3.921, 11.762, 4.852], [-7.841, 11.762, 4.852], [0.0, 7.841, 4.852], [-3.921, 7.841, 4.852], [-0.017, 1.962, 6.266], [0.036, 5.877, 6.271], [-7.895, 9.795, 6.212], [-7.879, 13.738, 6.248], [-3.864, 5.884, 6.244], [-3.907, 9.788, 6.211], [-5.91, 9.74, 7.522], [-1.93, 9.771, 7.573], [-9.846, 9.857, 7.632], [1.93, 1.996, 7.673], [-1.906, 5.869, 7.684], [1.978, 5.869, 7.723], [-5.999, 11.701, 8.819], [-5.896, 7.8, 8.93], [-1.849, 7.878, 9.026], [-9.818, 11.819, 9.081], [-1.911, 3.924, 9.12], [1.972, 3.902, 9.155], [-4.079, 11.672, 10.172], [-3.88, 7.93, 10.281], [-7.799, 11.689, 10.4], [-3.846, 4.043, 10.542], [-7.814, 15.626, 10.568], [0.015, 3.918, 10.597], [-4.202, 9.822, 11.684], [-8.308, 9.646, 11.626], [-7.13, 13.538, 11.798], [-3.589, 6.154, 11.833], [0.027, 5.986, 11.942], [-0.046, 1.894, 12.003], [-6.106, 7.765, 12.19], [3.069, 3.473, 13.682], [-6.033, 10.74, 13.664], [-1.87, 6.339, 13.755], [-3.675, 4.155, 13.694], [-1.956, 1.985, 13.826], [-0.19, 4.064, 13.812], [-9.375, 10.947, 13.876], [-3.09, 9.08, 14.128], [-7.868, 8.695, 14.019], [-4.7, 6.664, 14.074], [1.108, 1.576, 14.204], [-7.504, 12.902, 14.228], [-2.012, 4.232, 15.94], [-4.532, 10.359, 16.002], [1.504, 3.784, 16.131], [-6.149, 8.013, 15.975], [-7.183, 15.099, 16.203], [-7.584, 10.67, 16.159], [0.068, 6.112, 16.183], [-1.148, 8.493, 16.09], [-0.577, 1.897, 16.308], [-3.206, 6.698, 16.276], [-5.675, 12.719, 16.275], [-9.041, 13.022, 16.455], [-3.514, 4.658, 18.473], [-1.446, 6.639, 18.479], [-0.249, 4.088, 18.587], [1.711, 6.043, 18.665], [-2.849, 9.333, 18.138], [-4.901, 7.363, 18.511], [-9.342, 10.789, 18.668], [-7.143, 12.572, 18.592], [-5.918, 10.079, 18.395], [-4.033, 12.143, 18.42], [3.034, 3.533, 18.576], [0.963, 1.58, 18.691], [-0.055, 6.33, 20.852], [-2.124, 4.375, 20.856], [-0.532, 1.939, 20.978], [1.527, 3.895, 20.914], [-3.189, 7.0, 20.652], [-1.37, 9.018, 20.706], [-5.616, 12.34, 20.961], [-7.488, 10.27, 20.609], [-6.525, 7.6, 20.701], [-4.411, 9.486, 20.708], [-8.855, 13.143, 20.787], [-7.036, 15.23, 20.944]]}, "structure_relaxed_in_r2scan": {"lattice_angstrom": [[3.921, 3.921, 0.0], [-11.762, 11.762, 0.0], [-0.353, 0.279, 38.717]], "species": ["Sc", "Sc", "Sc", "Pt", "Pt", "Sc", "Sc", "Pt", "Sc", "Pt", "Pt", "Pt", "Si", "Si", "Pt", "Sc", "Pt", "Sc", "Si", "Pt", "Pt", "Sc", "Pt", "Sc", "Pt", "Si", "Si", "Sc", "Sc", "Ge", "Ge", "Ge", "Ge", "Ge", "Ge", "Si", "Si", "Si", "Si", "Si", "Si", "Ge", "Ge", "Ge", "Ge", "Ge", "Ge", "Si", "Si", "Si", "Si", "Si", "Si", "Ge", "Ge", "Ge", "Ge", "Ge", "Ge", "Si", "Si", "Si", "Si", "Si", "Si", "Ge", "Ge", "Ge", "Ge", "Ge", "Ge", "Si", "Si", "Si", "Si", "Si", "Si", "Ge", "Ge", "Ge", "Ge", "Ge", "Ge", "Si", "Si", "Si", "Si", "Si", "Si", "Ge", "Ge", "Ge", "Ge", "Ge", "Ge", "Si", "Si", "Si", "Si", "Si", "Si", "Ge", "Ge", "Ge", "Ge", "Ge", "Ge", "Si", "Si", "Si", "Si", "Si", "Si", "Ge", "Ge", "Ge", "Ge", "Ge", "Ge", "Si", "Si", "Si", "Si", "Si", "Si", "Ge", "Ge", "Ge", "Ge", "Ge", "Ge", "Sc", "Sc", "Sc", "Pt", "Sc", "Pt", "Sc", "Sc", "Sc", "Pt", "Pt", "Pt", "Pt", "Pt", "Pt", "Pt", "Sc", "Pt", "Pt", "Sc", "Pt", "Sc", "Sc", "Sc", "Sc", "Sc", "Pt", "Sc", "Pt", "Sc", "Pt", "Sc", "Pt", "Sc", "Pt", "Sc", "Pt", "Sc", "Pt", "Sc", "Pt", "Sc", "Pt", "Sc", "Pt", "Sc", "Pt", "Sc", "Pt"], "cartesian_positions_angstrom": [[-5.739, 9.58, -15.75], [-0.001, 3.794, -15.653], [-8.649, 10.622, -15.65], [-6.856, 12.786, -15.678], [1.944, 5.792, -15.611], [-3.329, 4.461, -15.568], [-2.582, 9.153, -15.468], [-4.302, 7.063, -15.746], [-8.051, 15.17, -15.349], [-1.371, 6.415, -15.627], [-10.022, 13.183, -15.548], [-4.133, 11.768, -14.931], [-5.955, 7.559, -13.902], [-6.33, 11.431, -13.817], [1.57, 3.569, -13.545], [0.136, 6.023, -13.42], [-1.923, 4.179, -13.253], [-0.469, 1.719, -13.242], [-6.136, 13.818, -13.404], [-4.788, 9.499, -13.04], [-1.89, 9.323, -12.816], [-3.25, 6.86, -13.105], [-7.713, 9.819, -12.794], [-8.956, 12.668, -12.966], [-7.461, 15.229, -12.064], [-3.937, 4.24, -11.875], [0.065, 3.867, -11.696], [-5.647, 11.964, -11.302], [-5.976, 7.945, -11.099], [-3.938, 9.885, -10.574], [0.07, 1.66, -10.471], [-7.849, 10.348, -10.37], [0.014, 5.975, -10.449], [-3.893, 6.104, -10.384], [-7.902, 13.382, -10.316], [-1.993, 9.742, -9.064], [-1.912, 1.944, -9.085], [-5.83, 9.883, -8.988], [-5.896, 13.757, -8.98], [-1.936, 5.894, -9.022], [1.927, 1.904, -8.97], [-5.901, 7.816, -7.667], [-1.93, 3.904, -7.666], [1.936, 3.923, -7.654], [-5.831, 11.799, -7.567], [-1.942, 7.824, -7.615], [-9.855, 11.765, -7.55], [-7.806, 7.847, -6.213], [-7.845, 11.76, -6.234], [0.033, 7.847, -6.253], [-3.922, 7.842, -6.26], [-0.057, -0.008, -6.216], [-0.003, 3.919, -6.244], [-7.841, 9.802, -4.852], [-7.841, 13.722, -4.852], [-3.921, 5.881, -4.852], [-3.921, 9.802, -4.852], [0.0, 1.96, -4.852], [0.0, 5.881, -4.852], [-5.881, 5.881, -3.465], [-5.881, 9.802, -3.465], [1.96, 5.881, -3.465], [-1.96, 5.881, -3.465], [-9.802, 9.802, -3.465], [1.96, 1.96, -3.465], [-5.881, 7.841, -2.079], [-5.881, 11.762, -2.079], [-1.96, 3.921, -2.079], [-1.96, 7.841, -2.079], [-9.802, 11.762, -2.079], [1.96, 3.921, -2.079], [0.0, 7.841, -0.693], [-3.921, 7.841, -0.693], [0.0, 0.0, -0.693], [0.0, 3.921, -0.693], [-3.921, 11.762, -0.693], [-7.841, 11.762, -0.693], [-3.921, 5.881, 0.693], [-3.921, 9.802, 0.693], [0.0, 1.96, 0.693], [0.0, 5.881, 0.693], [-7.841, 9.802, 0.693], [-7.841, 13.722, 0.693], [1.96, 5.881, 2.079], [-1.96, 5.881, 2.079], [-9.802, 9.802, 2.079], [1.96, 1.96, 2.079], [-5.881, 5.881, 2.079], [-5.881, 9.802, 2.079], [-1.96, 3.921, 3.465], [-1.96, 7.841, 3.465], [-9.802, 11.762, 3.465], [1.96, 3.921, 3.465], [-5.881, 7.841, 3.465], [-5.881, 11.762, 3.465], [0.0, 0.0, 4.852], [0.0, 3.921, 4.852], [-3.921, 11.762, 4.852], [-7.841, 11.762, 4.852], [0.0, 7.841, 4.852], [-3.921, 7.841, 4.852], [-0.016, 1.964, 6.259], [0.027, 5.878, 6.267], [-7.885, 9.796, 6.208], [-7.87, 13.741, 6.237], [-3.878, 5.883, 6.241], [-3.91, 9.786, 6.212], [-5.908, 9.739, 7.527], [-1.938, 9.768, 7.581], [-9.836, 9.864, 7.614], [1.94, 2.009, 7.646], [-1.922, 5.872, 7.669], [1.976, 5.876, 7.708], [-5.986, 11.717, 8.803], [-5.894, 7.798, 8.944], [-1.879, 7.863, 9.025], [-9.799, 11.838, 9.048], [-1.926, 3.929, 9.102], [1.978, 3.91, 9.137], [-4.079, 11.663, 10.163], [-3.899, 7.904, 10.301], [-7.784, 11.736, 10.37], [-3.87, 4.024, 10.514], [-7.792, 15.664, 10.529], [0.01, 3.944, 10.562], [-4.259, 9.808, 11.686], [-8.336, 9.689, 11.574], [-7.034, 13.593, 11.754], [-3.694, 6.108, 11.846], [0.018, 5.99, 11.933], [-0.049, 1.922, 11.984], [-6.192, 7.752, 12.284], [3.13, 3.481, 13.717], [-5.937, 10.652, 13.764], [-1.901, 6.313, 13.7], [-3.702, 4.147, 13.769], [-1.96, 1.996, 13.778], [-0.207, 4.107, 13.868], [-9.221, 11.219, 13.831], [-3.088, 9.035, 14.126], [-7.967, 8.825, 14.005], [-4.724, 6.652, 14.099], [1.087, 1.673, 14.186], [-7.153, 13.015, 14.191], [-1.983, 4.233, 16.019], [-4.529, 10.272, 16.07], [1.438, 3.8, 16.217], [-6.186, 7.96, 15.968], [-6.958, 15.173, 16.23], [-7.559, 10.806, 16.156], [0.047, 6.155, 16.204], [-1.17, 8.553, 16.185], [-0.58, 1.847, 16.289], [-3.21, 6.726, 16.28], [-5.514, 12.711, 16.355], [-8.904, 13.181, 16.344], [-3.595, 4.618, 18.518], [-1.536, 6.504, 18.506], [-0.254, 4.03, 18.58], [1.675, 6.014, 18.589], [-2.892, 9.34, 18.226], [-4.885, 7.356, 18.512], [-9.244, 10.855, 18.594], [-7.197, 12.766, 18.606], [-6.025, 10.062, 18.419], [-4.022, 11.978, 18.566], [3.112, 3.55, 18.59], [1.135, 1.568, 18.636], [-0.006, 6.353, 20.86], [-2.022, 4.392, 20.798], [-0.518, 1.844, 20.92], [1.44, 3.836, 20.887], [-3.184, 7.037, 20.688], [-1.321, 9.035, 20.821], [-5.608, 12.337, 20.931], [-7.536, 10.332, 20.682], [-6.462, 7.644, 20.815], [-4.408, 9.558, 20.736], [-8.884, 13.12, 20.852], [-6.936, 15.091, 20.909]]}}, {"contact_face": "(111)", "contact_strains_percent": [1.3, -2.5], "area_angstrom2": 92.2, "formula": "Ge48Pt30Sc35Si48", "electron_barrier_eV": 0.1, "hole_barrier_eV": 0.93, "interface_energy_J_per_m2": 0.61, "rough_electron_barriers_at_the_semiconductors_upper_and_lower_faces_from_the_field_in_its_middle_eV": [0.04, 0.17], "k_mesh": [4, 2, 1], "largest_force_eV_per_angstrom": 0.08, "relaxation_settled": true, "thickest_mixed_layer_angstrom": 0.0, "contact_atoms": 65, "contact_atoms_over_3.6_angstrom_from_the_semiconductors": 35, "structure_from_the_learned_potential": {"lattice_angstrom": [[-7.841, 0.0, 0.0], [-3.921, -11.762, 0.0], [4.201, 2.73, 34.504]], "species": ["Pt", "Pt", "Pt", "Pt", "Pt", "Sc", "Sc", "Sc", "Sc", "Sc", "Pt", "Pt", "Pt", "Pt", "Pt", "Sc", "Sc", "Sc", "Sc", "Sc", "Ge", "Ge", "Ge", "Ge", "Ge", "Ge", "Si", "Si", "Si", "Si", "Si", "Si", "Ge", "Ge", "Ge", "Ge", "Ge", "Ge", "Si", "Si", "Si", "Si", "Si", "Si", "Ge", "Ge", "Ge", "Ge", "Ge", "Ge", "Si", "Si", "Si", "Si", "Si", "Si", "Ge", "Ge", "Ge", "Ge", "Ge", "Ge", "Si", "Si", "Si", "Si", "Si", "Si", "Ge", "Ge", "Ge", "Ge", "Ge", "Ge", "Si", "Si", "Si", "Si", "Si", "Si", "Ge", "Ge", "Ge", "Ge", "Ge", "Ge", "Si", "Si", "Si", "Si", "Si", "Si", "Ge", "Ge", "Ge", "Ge", "Ge", "Ge", "Si", "Si", "Si", "Si", "Si", "Si", "Ge", "Ge", "Ge", "Ge", "Ge", "Ge", "Si", "Si", "Si", "Si", "Si", "Si", "Sc", "Sc", "Sc", "Sc", "Sc", "Pt", "Pt", "Pt", "Pt", "Pt", "Sc", "Sc", "Sc", "Sc", "Sc", "Pt", "Pt", "Pt", "Pt", "Pt", "Sc", "Sc", "Sc", "Sc", "Sc", "Pt", "Pt", "Pt", "Pt", "Pt", "Sc", "Sc", "Sc", "Sc", "Sc", "Pt", "Pt", "Pt", "Pt", "Pt", "Sc", "Sc", "Sc", "Sc", "Sc"], "cartesian_positions_angstrom": [[-1.995, -2.328, -14.369], [-5.932, -9.378, -14.462], [-5.972, -4.633, -14.568], [-9.802, -7.136, -14.426], [-5.667, -0.009, -14.272], [-7.255, -2.332, -13.45], [-3.353, -9.444, -13.474], [-3.36, -4.761, -13.626], [-7.206, -6.981, -13.504], [-3.037, 0.023, -13.078], [-4.462, -7.034, -12.833], [-8.477, -4.734, -12.91], [-8.389, -9.41, -12.744], [-4.449, -2.332, -12.739], [-0.445, -0.001, -12.45], [-9.74, -11.736, -11.489], [-9.843, -7.702, -11.331], [-5.917, -3.964, -11.244], [-2.054, -3.54, -11.108], [-5.951, -8.103, -10.961], [-7.815, -1.804, -10.572], [-3.896, -9.918, -10.587], [-7.855, -5.91, -10.638], [-3.931, -5.764, -10.618], [-3.908, -1.576, -10.381], [-7.823, -10.127, -10.396], [-5.902, -1.881, -9.032], [-9.821, -9.875, -9.044], [-1.948, -5.861, -9.107], [-5.879, -5.888, -9.087], [-1.878, -1.832, -9.009], [-5.797, -9.939, -9.013], [-5.888, -3.91, -7.671], [-1.96, -3.884, -7.683], [-9.803, -7.845, -7.687], [-5.875, -7.883, -7.675], [-5.906, 0.006, -7.549], [-1.941, -0.003, -7.514], [-7.844, -7.841, -6.277], [-7.847, -3.921, -6.268], [-3.915, -7.837, -6.272], [-3.921, -3.919, -6.274], [-3.938, 0.001, -6.208], [0.01, 0.002, -6.176], [-7.841, -5.881, -4.852], [-7.841, -1.96, -4.852], [-3.921, -5.881, -4.852], [-3.921, -1.96, -4.852], [-7.841, -9.802, -4.852], [-3.921, -9.802, -4.852], [-5.881, -9.802, -3.465], [-5.881, -5.881, -3.465], [-9.802, -9.802, -3.465], [-1.96, -5.881, -3.465], [-1.96, -1.96, -3.465], [-5.881, -1.96, -3.465], [-5.881, -7.841, -2.079], [-5.881, -3.921, -2.079], [-9.802, -7.841, -2.079], [-1.96, -3.921, -2.079], [-5.881, -11.762, -2.079], [-9.802, -11.762, -2.079], [-3.921, -11.762, -0.693], [-3.921, -7.841, -0.693], [-7.841, -11.762, -0.693], [-7.841, -7.841, -0.693], [-7.841, -3.921, -0.693], [-3.921, -3.921, -0.693], [-3.921, -9.802, 0.693], [-3.921, -5.881, 0.693], [-7.841, -9.802, 0.693], [-7.841, -5.881, 0.693], [-7.841, -1.96, 0.693], [-3.921, -1.96, 0.693], [-5.881, -1.96, 2.079], [-9.802, -9.802, 2.079], [-1.96, -1.96, 2.079], [-5.881, -9.802, 2.079], [-5.881, -5.881, 2.079], [-1.96, -5.881, 2.079], [-9.802, -11.762, 3.465], [-9.802, -7.841, 3.465], [-5.881, -11.762, 3.465], [-5.881, -7.841, 3.465], [-5.881, -3.921, 3.465], [-1.96, -3.921, 3.465], [-3.921, -3.921, 4.852], [-7.841, -11.762, 4.852], [-7.841, -3.921, 4.852], [-3.921, -11.762, 4.852], [-3.921, -7.841, 4.852], [-7.841, -7.841, 4.852], [-3.902, -1.964, 6.194], [-7.838, -9.805, 6.268], [-7.859, -1.96, 6.155], [-3.918, -9.804, 6.274], [-3.905, -5.878, 6.285], [-7.846, -5.882, 6.291], [-5.908, -1.948, 7.479], [-1.934, -1.974, 7.534], [-9.794, -9.831, 7.68], [-5.872, -5.861, 7.695], [-5.882, -9.825, 7.687], [-1.958, -5.879, 7.729], [-5.978, -3.762, 8.958], [-5.968, -0.13, 8.964], [-9.811, -7.888, 9.107], [-5.895, -7.86, 9.085], [-1.969, -0.114, 9.005], [-1.933, -3.816, 9.036], [-3.972, -0.52, 10.401], [-3.979, -3.42, 10.39], [-7.856, -7.969, 10.679], [-3.916, -7.858, 10.689], [-7.881, -0.209, 10.568], [-7.828, -3.78, 10.643], [-9.713, -10.335, 11.221], [-5.689, -5.565, 10.924], [-2.022, -5.966, 11.219], [-5.863, -9.796, 11.195], [-2.023, -1.988, 11.5], [-7.365, -1.949, 12.252], [-3.512, -4.284, 12.598], [-3.35, -8.985, 12.821], [-7.371, -11.44, 12.636], [-7.452, -6.549, 12.617], [-4.845, -1.976, 13.095], [-8.365, -8.896, 13.518], [-4.662, -6.779, 13.421], [-8.519, -4.221, 13.42], [-4.541, -11.396, 13.393], [-2.232, -1.958, 14.268], [-9.805, -11.335, 14.285], [-5.795, -9.121, 14.571], [-5.936, -4.365, 14.347], [-9.893, -6.548, 14.288], [-7.195, -11.374, 15.364], [-3.075, -9.024, 15.482], [-7.19, -6.672, 15.373], [-3.303, -4.312, 15.332], [-7.259, -1.953, 15.144], [-8.259, -9.019, 16.501], [-4.525, -6.71, 16.162], [-8.469, -4.289, 16.19], [-4.706, -1.953, 15.967], [-4.487, -11.41, 16.171], [-1.966, -1.948, 17.133], [-9.677, -11.362, 17.229], [-5.622, -9.04, 17.329], [-9.698, -6.685, 17.231], [-5.778, -4.315, 17.171], [-7.003, -11.343, 18.282], [-2.93, -9.03, 18.505], [-7.016, -6.681, 18.215], [-3.118, -4.295, 18.24], [-7.156, -1.964, 17.939], [-8.303, -4.318, 19.012], [-4.488, -1.954, 18.948], [-4.329, -11.375, 19.082], [-8.187, -9.021, 19.291], [-4.358, -6.691, 19.084]]}, "structure_relaxed_in_r2scan": {"lattice_angstrom": [[-7.841, 0.0, 0.0], [-3.921, -11.762, 0.0], [4.305, 2.759, 34.531]], "species": ["Pt", "Pt", "Pt", "Pt", "Pt", "Sc", "Sc", "Sc", "Sc", "Sc", "Pt", "Pt", "Pt", "Pt", "Pt", "Sc", "Sc", "Sc", "Sc", "Sc", "Ge", "Ge", "Ge", "Ge", "Ge", "Ge", "Si", "Si", "Si", "Si", "Si", "Si", "Ge", "Ge", "Ge", "Ge", "Ge", "Ge", "Si", "Si", "Si", "Si", "Si", "Si", "Ge", "Ge", "Ge", "Ge", "Ge", "Ge", "Si", "Si", "Si", "Si", "Si", "Si", "Ge", "Ge", "Ge", "Ge", "Ge", "Ge", "Si", "Si", "Si", "Si", "Si", "Si", "Ge", "Ge", "Ge", "Ge", "Ge", "Ge", "Si", "Si", "Si", "Si", "Si", "Si", "Ge", "Ge", "Ge", "Ge", "Ge", "Ge", "Si", "Si", "Si", "Si", "Si", "Si", "Ge", "Ge", "Ge", "Ge", "Ge", "Ge", "Si", "Si", "Si", "Si", "Si", "Si", "Ge", "Ge", "Ge", "Ge", "Ge", "Ge", "Si", "Si", "Si", "Si", "Si", "Si", "Sc", "Sc", "Sc", "Sc", "Sc", "Pt", "Pt", "Pt", "Pt", "Pt", "Sc", "Sc", "Sc", "Sc", "Sc", "Pt", "Pt", "Pt", "Pt", "Pt", "Sc", "Sc", "Sc", "Sc", "Sc", "Pt", "Pt", "Pt", "Pt", "Pt", "Sc", "Sc", "Sc", "Sc", "Sc", "Pt", "Pt", "Pt", "Pt", "Pt", "Sc", "Sc", "Sc", "Sc", "Sc"], "cartesian_positions_angstrom": [[-1.987, -2.346, -14.407], [-5.925, -9.37, -14.466], [-6.011, -4.638, -14.599], [-9.821, -7.119, -14.462], [-5.688, -0.007, -14.247], [-7.273, -2.302, -13.487], [-3.36, -9.466, -13.489], [-3.388, -4.761, -13.667], [-7.229, -6.977, -13.567], [-3.036, 0.022, -13.129], [-4.481, -7.032, -12.839], [-8.487, -4.736, -12.931], [-8.335, -9.403, -12.73], [-4.4, -2.339, -12.731], [-0.467, -0.0, -12.428], [-9.72, -11.751, -11.442], [-9.858, -7.705, -11.402], [-5.937, -4.008, -11.374], [-2.073, -3.58, -11.128], [-5.985, -8.101, -11.002], [-7.793, -1.844, -10.564], [-3.869, -9.897, -10.571], [-7.864, -5.928, -10.646], [-3.937, -5.76, -10.61], [-3.898, -1.589, -10.367], [-7.812, -10.14, -10.38], [-5.899, -1.888, -9.014], [-9.819, -9.859, -9.023], [-1.952, -5.88, -9.094], [-5.884, -5.847, -9.077], [-1.868, -1.848, -9.004], [-5.781, -9.921, -9.003], [-5.89, -3.9, -7.644], [-1.96, -3.898, -7.682], [-9.807, -7.843, -7.664], [-5.883, -7.858, -7.686], [-5.893, 0.008, -7.554], [-1.928, -0.003, -7.527], [-7.843, -7.842, -6.271], [-7.852, -3.923, -6.258], [-3.925, -7.837, -6.266], [-3.916, -3.919, -6.266], [-3.928, 0.001, -6.211], [0.023, 0.001, -6.177], [-7.841, -5.881, -4.852], [-7.841, -1.96, -4.852], [-3.921, -5.881, -4.852], [-3.921, -1.96, -4.852], [-7.841, -9.802, -4.852], [-3.921, -9.802, -4.852], [-5.881, -9.802, -3.465], [-5.881, -5.881, -3.465], [-9.802, -9.802, -3.465], [-1.96, -5.881, -3.465], [-1.96, -1.96, -3.465], [-5.881, -1.96, -3.465], [-5.881, -7.841, -2.079], [-5.881, -3.921, -2.079], [-9.802, -7.841, -2.079], [-1.96, -3.921, -2.079], [-5.881, -11.762, -2.079], [-9.802, -11.762, -2.079], [-3.921, -11.762, -0.693], [-3.921, -7.841, -0.693], [-7.841, -11.762, -0.693], [-7.841, -7.841, -0.693], [-7.841, -3.921, -0.693], [-3.921, -3.921, -0.693], [-3.921, -9.802, 0.693], [-3.921, -5.881, 0.693], [-7.841, -9.802, 0.693], [-7.841, -5.881, 0.693], [-7.841, -1.96, 0.693], [-3.921, -1.96, 0.693], [-5.881, -1.96, 2.079], [-9.802, -9.802, 2.079], [-1.96, -1.96, 2.079], [-5.881, -9.802, 2.079], [-5.881, -5.881, 2.079], [-1.96, -5.881, 2.079], [-9.802, -11.762, 3.465], [-9.802, -7.841, 3.465], [-5.881, -11.762, 3.465], [-5.881, -7.841, 3.465], [-5.881, -3.921, 3.465], [-1.96, -3.921, 3.465], [-3.921, -3.921, 4.852], [-7.841, -11.762, 4.852], [-7.841, -3.921, 4.852], [-3.921, -11.762, 4.852], [-3.921, -7.841, 4.852], [-7.841, -7.841, 4.852], [-3.927, -1.965, 6.199], [-7.846, -9.805, 6.269], [-7.868, -1.961, 6.152], [-3.922, -9.804, 6.274], [-3.915, -5.881, 6.28], [-7.851, -5.882, 6.286], [-5.935, -1.961, 7.498], [-1.95, -1.985, 7.518], [-9.8, -9.818, 7.68], [-5.877, -5.884, 7.684], [-5.89, -9.84, 7.674], [-1.968, -5.876, 7.71], [-6.031, -3.788, 8.976], [-6.006, -0.126, 8.962], [-9.809, -7.869, 9.119], [-5.896, -7.882, 9.087], [-1.978, -0.14, 9.002], [-1.961, -3.818, 9.036], [-4.026, -0.589, 10.364], [-4.027, -3.361, 10.376], [-7.844, -7.973, 10.683], [-3.913, -7.855, 10.717], [-7.886, -0.204, 10.579], [-7.883, -3.799, 10.648], [-9.684, -10.247, 11.16], [-5.66, -5.618, 10.892], [-2.018, -5.94, 11.235], [-5.847, -9.847, 11.156], [-2.046, -1.97, 11.474], [-7.359, -1.958, 12.241], [-3.572, -4.28, 12.549], [-3.357, -8.993, 12.814], [-7.458, -11.445, 12.558], [-7.459, -6.534, 12.595], [-4.852, -1.968, 13.159], [-8.337, -8.892, 13.535], [-4.654, -6.77, 13.45], [-8.539, -4.204, 13.428], [-4.541, -11.394, 13.414], [-2.191, -1.937, 14.255], [-9.835, -11.319, 14.319], [-5.749, -9.071, 14.655], [-5.966, -4.374, 14.341], [-9.897, -6.553, 14.31], [-7.173, -11.358, 15.325], [-3.045, -9.001, 15.496], [-7.174, -6.667, 15.383], [-3.294, -4.272, 15.3], [-7.251, -1.948, 15.18], [-8.201, -9.046, 16.514], [-4.505, -6.603, 16.228], [-8.482, -4.31, 16.223], [-4.683, -1.911, 16.019], [-4.499, -11.401, 16.208], [-1.937, -1.944, 17.134], [-9.646, -11.346, 17.23], [-5.572, -9.014, 17.361], [-9.651, -6.7, 17.23], [-5.769, -4.275, 17.176], [-6.934, -11.341, 18.244], [-2.847, -9.024, 18.474], [-6.956, -6.646, 18.185], [-3.087, -4.361, 18.15], [-7.14, -1.932, 17.952], [-8.262, -4.298, 19.012], [-4.435, -1.938, 18.946], [-4.273, -11.34, 19.108], [-8.108, -8.998, 19.286], [-4.298, -6.69, 19.12]]}}, {"contact_face": "(110)", "contact_strains_percent": [3.4, -2.5], "area_angstrom2": 92.2, "formula": "Ge48Pt36Sc37Si53", "electron_barrier_eV": 0.55, "hole_barrier_eV": 0.48, "interface_energy_J_per_m2": 0.67, "rough_electron_barriers_at_the_semiconductors_upper_and_lower_faces_from_the_field_in_its_middle_eV": [0.4, 0.7], "k_mesh": [4, 2, 1], "largest_force_eV_per_angstrom": 0.078, "relaxation_settled": true, "thickest_mixed_layer_angstrom": 0.2, "contact_atoms": 73, "contact_atoms_over_3.6_angstrom_from_the_semiconductors": 48, "structure_from_the_learned_potential": {"lattice_angstrom": [[7.841, 0.0, 0.0], [0.0, 11.762, 0.0], [-1.767, -1.468, 37.541]], "species": ["Sc", "Sc", "Sc", "Sc", "Sc", "Pt", "Pt", "Pt", "Pt", "Pt", "Sc", "Pt", "Pt", "Pt", "Pt", "Pt", "Pt", "Sc", "Sc", "Sc", "Pt", "Sc", "Sc", "Sc", "Si", "Si", "Si", "Si", "Si", "Ge", "Ge", "Ge", "Ge", "Ge", "Ge", "Si", "Si", "Si", "Si", "Si", "Si", "Ge", "Ge", "Ge", "Ge", "Ge", "Ge", "Si", "Si", "Si", "Si", "Si", "Si", "Ge", "Ge", "Ge", "Ge", "Ge", "Ge", "Si", "Si", "Si", "Si", "Si", "Si", "Ge", "Ge", "Ge", "Ge", "Ge", "Ge", "Si", "Si", "Si", "Si", "Si", "Si", "Ge", "Ge", "Ge", "Ge", "Ge", "Ge", "Si", "Si", "Si", "Si", "Si", "Si", "Ge", "Ge", "Ge", "Ge", "Ge", "Ge", "Si", "Si", "Si", "Si", "Si", "Si", "Ge", "Ge", "Ge", "Ge", "Ge", "Ge", "Si", "Si", "Si", "Si", "Si", "Si", "Ge", "Ge", "Ge", "Ge", "Ge", "Ge", "Sc", "Si", "Si", "Si", "Si", "Si", "Si", "Sc", "Sc", "Sc", "Sc", "Sc", "Pt", "Pt", "Pt", "Pt", "Pt", "Sc", "Pt", "Pt", "Pt", "Pt", "Pt", "Pt", "Sc", "Pt", "Sc", "Sc", "Sc", "Sc", "Sc", "Sc", "Pt", "Sc", "Pt", "Sc", "Pt", "Sc", "Pt", "Sc", "Pt", "Sc", "Pt", "Sc", "Pt", "Sc", "Pt", "Sc", "Pt", "Sc", "Pt", "Sc", "Pt", "Sc", "Pt"], "cartesian_positions_angstrom": [[5.37, 3.959, -16.035], [0.142, 1.857, -16.006], [0.025, 7.774, -15.896], [2.694, 5.9, -15.905], [5.226, 9.734, -15.788], [5.293, 1.231, -15.832], [5.254, 6.884, -15.728], [2.661, 3.048, -15.737], [0.179, 4.93, -15.741], [0.13, 10.648, -15.679], [2.802, 11.699, -15.537], [2.685, 8.832, -15.536], [6.748, 2.902, -13.883], [4.124, 4.87, -13.846], [1.314, 6.983, -13.697], [6.501, 8.646, -13.658], [1.403, 1.347, -13.624], [6.491, 11.714, -13.654], [4.127, 2.17, -13.479], [6.641, 5.807, -13.447], [4.117, 10.267, -13.23], [1.491, 4.119, -13.374], [1.286, 9.764, -13.294], [3.906, 7.541, -13.008], [2.963, 0.162, -12.014], [7.822, 7.792, -11.826], [0.588, 0.133, -11.634], [6.962, 3.746, -11.609], [4.576, 4.238, -11.561], [3.958, 9.494, -10.697], [3.859, 2.029, -10.499], [3.961, 6.272, -10.37], [7.731, 5.834, -10.39], [0.141, 9.773, -10.384], [7.774, 1.954, -10.218], [5.869, 9.764, -9.176], [1.957, 5.897, -9.088], [2.131, 9.772, -9.069], [1.973, 2.07, -8.984], [5.752, 1.852, -8.975], [5.829, 5.933, -8.92], [1.997, 11.77, -7.688], [1.976, 7.839, -7.648], [5.921, 7.903, -7.607], [5.835, 3.89, -7.638], [5.847, 11.654, -7.641], [1.958, 3.999, -7.6], [3.91, -0.013, -6.238], [3.912, 3.928, -6.221], [3.933, 7.846, -6.247], [0.011, -0.013, -6.284], [-0.03, 3.923, -6.25], [0.033, 7.86, -6.235], [3.921, 1.96, -4.852], [3.921, 5.881, -4.852], [3.921, 9.802, -4.852], [0.0, 1.96, -4.852], [0.0, 5.881, -4.852], [0.0, 9.802, -4.852], [5.881, 9.802, -3.465], [5.881, 1.96, -3.465], [5.881, 5.881, -3.465], [1.96, 9.802, -3.465], [1.96, 1.96, -3.465], [1.96, 5.881, -3.465], [5.881, 0.0, -2.079], [5.881, 3.921, -2.079], [5.881, 7.841, -2.079], [1.96, 0.0, -2.079], [1.96, 3.921, -2.079], [1.96, 7.841, -2.079], [0.0, 7.841, -0.693], [0.0, 0.0, -0.693], [0.0, 3.921, -0.693], [3.921, 7.841, -0.693], [3.921, 0.0, -0.693], [3.921, 3.921, -0.693], [0.0, 9.802, 0.693], [0.0, 1.96, 0.693], [0.0, 5.881, 0.693], [3.921, 9.802, 0.693], [3.921, 1.96, 0.693], [3.921, 5.881, 0.693], [1.96, 5.881, 2.079], [1.96, 9.802, 2.079], [1.96, 1.96, 2.079], [5.881, 5.881, 2.079], [5.881, 9.802, 2.079], [5.881, 1.96, 2.079], [1.96, 7.841, 3.465], [1.96, 0.0, 3.465], [1.96, 3.921, 3.465], [5.881, 7.841, 3.465], [5.881, 0.0, 3.465], [5.881, 3.921, 3.465], [3.921, 3.921, 4.852], [3.921, 7.841, 4.852], [3.921, 0.0, 4.852], [7.841, 3.921, 4.852], [7.841, 7.841, 4.852], [7.841, 0.0, 4.852], [3.902, 5.872, 6.278], [3.965, 9.806, 6.273], [3.854, 1.967, 6.194], [7.88, 5.872, 6.172], [7.894, 9.793, 6.3], [7.812, 1.968, 6.255], [5.968, 5.729, 7.545], [5.781, 1.935, 7.562], [1.946, 2.042, 7.641], [1.89, 5.89, 7.659], [2.03, 9.814, 7.706], [5.926, 9.75, 7.73], [2.07, 0.09, 9.011], [5.83, 3.826, 9.007], [6.06, 7.559, 9.02], [1.807, 3.967, 9.119], [5.95, 0.107, 9.093], [1.943, 7.832, 9.108], [5.063, 9.554, 10.473], [3.879, 4.566, 10.26], [3.935, 6.96, 10.372], [0.166, 0.758, 10.324], [3.918, 0.406, 10.522], [7.638, 3.141, 10.504], [7.9, 8.195, 10.649], [6.206, 6.536, 12.313], [0.996, 10.516, 12.224], [6.116, 0.519, 12.362], [1.146, 4.87, 12.22], [3.593, 2.474, 12.346], [3.693, 10.917, 12.572], [6.29, 9.41, 12.783], [3.827, 5.298, 12.545], [0.848, 1.836, 12.483], [6.311, 3.627, 12.579], [3.423, 8.23, 12.79], [0.818, 7.638, 12.862], [7.475, 11.406, 14.676], [2.145, 3.594, 14.465], [4.963, 7.114, 14.698], [4.905, 1.375, 14.722], [7.486, 5.503, 14.664], [2.223, 0.61, 14.601], [2.121, 9.642, 14.763], [7.434, 2.514, 14.755], [4.88, 10.235, 14.943], [4.857, 4.316, 14.856], [7.467, 8.362, 15.077], [2.261, 6.323, 14.872], [3.374, 8.309, 17.034], [6.012, 9.064, 17.351], [3.405, 2.413, 16.955], [6.055, 3.138, 17.148], [0.835, 10.245, 17.127], [3.35, 11.368, 17.021], [6.045, 6.231, 17.122], [0.828, 7.044, 17.224], [0.834, 4.276, 16.978], [3.414, 5.428, 17.228], [6.094, 0.322, 17.144], [0.816, 1.336, 17.044], [2.114, 6.236, 19.498], [4.65, 7.311, 19.411], [2.021, 0.342, 19.458], [4.606, 1.374, 19.185], [7.395, 8.072, 19.545], [2.104, 9.042, 19.421], [4.718, 4.345, 19.38], [7.361, 5.027, 19.282], [7.314, 2.29, 19.426], [2.062, 3.188, 19.245], [4.669, 10.213, 19.446], [7.444, 10.754, 19.542]]}, "structure_relaxed_in_r2scan": {"lattice_angstrom": [[7.841, 0.0, 0.0], [0.0, 11.762, 0.0], [-1.759, -1.396, 37.537]], "species": ["Sc", "Sc", "Sc", "Sc", "Sc", "Pt", "Pt", "Pt", "Pt", "Pt", "Sc", "Pt", "Pt", "Pt", "Pt", "Pt", "Pt", "Sc", "Sc", "Sc", "Pt", "Sc", "Sc", "Sc", "Si", "Si", "Si", "Si", "Si", "Ge", "Ge", "Ge", "Ge", "Ge", "Ge", "Si", "Si", "Si", "Si", "Si", "Si", "Ge", "Ge", "Ge", "Ge", "Ge", "Ge", "Si", "Si", "Si", "Si", "Si", "Si", "Ge", "Ge", "Ge", "Ge", "Ge", "Ge", "Si", "Si", "Si", "Si", "Si", "Si", "Ge", "Ge", "Ge", "Ge", "Ge", "Ge", "Si", "Si", "Si", "Si", "Si", "Si", "Ge", "Ge", "Ge", "Ge", "Ge", "Ge", "Si", "Si", "Si", "Si", "Si", "Si", "Ge", "Ge", "Ge", "Ge", "Ge", "Ge", "Si", "Si", "Si", "Si", "Si", "Si", "Ge", "Ge", "Ge", "Ge", "Ge", "Ge", "Si", "Si", "Si", "Si", "Si", "Si", "Ge", "Ge", "Ge", "Ge", "Ge", "Ge", "Sc", "Si", "Si", "Si", "Si", "Si", "Si", "Sc", "Sc", "Sc", "Sc", "Sc", "Pt", "Pt", "Pt", "Pt", "Pt", "Sc", "Pt", "Pt", "Pt", "Pt", "Pt", "Pt", "Sc", "Pt", "Sc", "Sc", "Sc", "Sc", "Sc", "Sc", "Pt", "Sc", "Pt", "Sc", "Pt", "Sc", "Pt", "Sc", "Pt", "Sc", "Pt", "Sc", "Pt", "Sc", "Pt", "Sc", "Pt", "Sc", "Pt", "Sc", "Pt", "Sc", "Pt"], "cartesian_positions_angstrom": [[5.372, 3.903, -15.983], [0.139, 1.852, -15.947], [0.054, 7.784, -15.872], [2.698, 5.889, -15.878], [5.239, 9.69, -15.815], [5.315, 1.18, -15.839], [5.285, 6.813, -15.744], [2.671, 3.03, -15.746], [0.146, 4.946, -15.699], [0.105, 10.637, -15.69], [2.803, 11.67, -15.627], [2.704, 8.812, -15.535], [6.699, 2.855, -13.811], [4.14, 4.839, -13.797], [1.331, 6.967, -13.671], [6.559, 8.696, -13.632], [1.47, 1.237, -13.635], [6.5, 11.682, -13.654], [4.092, 2.075, -13.497], [6.665, 5.805, -13.427], [4.135, 10.31, -13.28], [1.492, 4.062, -13.416], [1.321, 9.771, -13.316], [3.915, 7.542, -12.986], [3.048, 0.099, -11.84], [7.869, 7.782, -11.82], [0.653, 0.145, -11.601], [7.008, 3.76, -11.566], [4.606, 4.149, -11.546], [3.902, 9.554, -10.724], [3.88, 2.018, -10.477], [3.944, 6.209, -10.437], [7.728, 5.856, -10.371], [0.095, 9.769, -10.406], [7.799, 1.961, -10.205], [5.822, 9.804, -9.184], [1.971, 5.887, -9.08], [2.09, 9.786, -9.083], [1.992, 2.064, -8.964], [5.777, 1.869, -8.956], [5.799, 5.931, -8.944], [1.99, 11.763, -7.682], [1.962, 7.847, -7.66], [5.894, 7.91, -7.636], [5.842, 3.912, -7.637], [5.852, 11.672, -7.628], [1.961, 3.996, -7.589], [3.907, -0.014, -6.234], [3.918, 3.928, -6.218], [3.922, 7.847, -6.252], [0.013, -0.012, -6.273], [-0.026, 3.923, -6.244], [0.011, 7.861, -6.247], [3.921, 1.96, -4.852], [3.921, 5.881, -4.852], [3.921, 9.802, -4.852], [0.0, 1.96, -4.852], [0.0, 5.881, -4.852], [0.0, 9.802, -4.852], [5.881, 9.802, -3.465], [5.881, 1.96, -3.465], [5.881, 5.881, -3.465], [1.96, 9.802, -3.465], [1.96, 1.96, -3.465], [1.96, 5.881, -3.465], [5.881, 0.0, -2.079], [5.881, 3.921, -2.079], [5.881, 7.841, -2.079], [1.96, 0.0, -2.079], [1.96, 3.921, -2.079], [1.96, 7.841, -2.079], [0.0, 7.841, -0.693], [0.0, 0.0, -0.693], [0.0, 3.921, -0.693], [3.921, 7.841, -0.693], [3.921, 0.0, -0.693], [3.921, 3.921, -0.693], [0.0, 9.802, 0.693], [0.0, 1.96, 0.693], [0.0, 5.881, 0.693], [3.921, 9.802, 0.693], [3.921, 1.96, 0.693], [3.921, 5.881, 0.693], [1.96, 5.881, 2.079], [1.96, 9.802, 2.079], [1.96, 1.96, 2.079], [5.881, 5.881, 2.079], [5.881, 9.802, 2.079], [5.881, 1.96, 2.079], [1.96, 7.841, 3.465], [1.96, 0.0, 3.465], [1.96, 3.921, 3.465], [5.881, 7.841, 3.465], [5.881, 0.0, 3.465], [5.881, 3.921, 3.465], [3.921, 3.921, 4.852], [3.921, 7.841, 4.852], [3.921, 0.0, 4.852], [7.841, 3.921, 4.852], [7.841, 7.841, 4.852], [7.841, 0.0, 4.852], [3.887, 5.875, 6.292], [3.97, 9.801, 6.264], [3.855, 1.966, 6.193], [7.866, 5.877, 6.176], [7.888, 9.793, 6.298], [7.813, 1.968, 6.256], [5.954, 5.74, 7.556], [5.781, 1.942, 7.562], [1.948, 2.03, 7.632], [1.869, 5.902, 7.671], [2.037, 9.798, 7.688], [5.924, 9.729, 7.716], [2.059, 0.062, 8.996], [5.814, 3.832, 9.014], [6.079, 7.573, 9.04], [1.768, 3.953, 9.107], [5.906, 0.102, 9.09], [1.923, 7.853, 9.132], [4.961, 9.557, 10.455], [3.837, 4.56, 10.229], [3.937, 6.965, 10.344], [0.132, 0.748, 10.281], [3.898, 0.432, 10.516], [7.64, 3.13, 10.468], [7.862, 8.275, 10.679], [6.187, 6.533, 12.328], [1.039, 10.561, 12.178], [6.117, 0.49, 12.38], [1.118, 4.774, 12.3], [3.592, 2.457, 12.374], [3.686, 10.903, 12.567], [6.374, 9.43, 12.674], [3.815, 5.313, 12.492], [0.818, 1.814, 12.429], [6.282, 3.626, 12.503], [3.41, 8.211, 12.817], [0.831, 7.487, 12.799], [7.466, 11.372, 14.668], [2.147, 3.488, 14.494], [4.949, 7.063, 14.701], [4.864, 1.355, 14.685], [7.46, 5.423, 14.674], [2.212, 0.57, 14.62], [2.124, 9.636, 14.752], [7.411, 2.485, 14.73], [4.887, 10.201, 14.916], [4.817, 4.292, 14.831], [7.501, 8.321, 14.998], [2.246, 6.264, 14.911], [3.384, 8.297, 17.028], [6.021, 9.1, 17.283], [3.413, 2.405, 16.988], [6.041, 3.206, 17.115], [0.818, 10.248, 17.091], [3.368, 11.307, 17.048], [6.051, 6.251, 17.103], [0.826, 7.045, 17.224], [0.823, 4.287, 17.039], [3.43, 5.379, 17.272], [6.087, 0.361, 17.111], [0.809, 1.393, 17.079], [2.128, 6.315, 19.501], [4.716, 7.297, 19.408], [2.065, 0.4, 19.426], [4.672, 1.375, 19.209], [7.419, 8.181, 19.518], [2.155, 9.142, 19.388], [4.747, 4.359, 19.419], [7.346, 5.173, 19.323], [7.311, 2.363, 19.436], [2.085, 3.256, 19.309], [4.713, 10.238, 19.439], [7.45, 10.883, 19.51]]}}], "notes_on_the_results": {"notes": ["at electron barriers under 0.13 eV the Fermi level is inside r²SCAN's own conduction band, whose electrons may hold the barrier up", "in 2 of its 4 cells the two crystals have mixed, so the interface isn't abrupt: the barrier there is that of the mixed layer found, and not of the contact's own crystal and face, and the interface energy includes the heat of that reaction, as far as this thin cell and short search let it go", "the search could add or remove atoms at the chemical potentials given, as if from a reservoir, and the interface energy includes what that gained; had the two crystals been their only source, with pure elements left over, the same cells would give 0.74 J/m², or less if those elements reacted in turn"]}, "run_times": ["structure search with the learned potential PET-MAD, 6 runs (115 to 180 atoms): 330 to 913 s each on 16 vCPUs (AMD EPYC, Intel Xeon).", "r²SCAN relaxation in our DFT code, 4 runs (154 to 180 atoms): 142 to 365 s each on 16 vCPUs (AMD EPYC).", "r²SCAN single point in our DFT code (154 atoms): 598 s on 16 vCPUs (AMD EPYC).", "r²SCAN single point in our DFT code (180 atoms): 191 s on 60 vCPUs (AMD EPYC).", "r²SCAN single point in our DFT code, 2 runs (161 to 174 atoms): 168 to 169 s each on 16 vCPUs (AMD EPYC)."]}